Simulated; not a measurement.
{"series": "Water molecules in amorphous In–Ga–Zn oxide (In:Ga:Zn = 2:1:2)", "what_changes": "the site", "about": "These values are gathered from the members' own records, and the series may have further members that aren't given here. A pair of members is compared in the methods that have both. The methods disagree on it if two put it in opposite orders, each by more than any stated margin, and it's otherwise too close to tell if one is within that margin. Signs are counted likewise. A percentage is null where the mean size is within the margin. Agreement between methods doesn't show that they're right.", "quantities": [{"quantity": "the formation energy at charge 0, as two hydroxyls, in eV", "methods_and_checks": ["Plane-wave PAW DFT in our DFT code, in periodic amorphous cells of about 72 metal atoms that a learned potential quenched and r²SCAN relaxed. r²SCAN found the structures, and the hybrids are single points there. DD-PBE0 has 1/ε∞ of exact exchange, and HISS is a double range-separated hybrid. Each site is an O that was chosen beside its cell's widest void. \"HSE06, relaxed\" is no single point, but has each structure converged again in HSE06. At each charge DFT relaxed starting structures about the site. Where a first round of those gave a form of the wanted sort, with an even number of electrons, a learned potential proposed more. The lowest form of that sort was taken, which needn't be the lowest in the cell. Where hops were searched, it then settled, step by step, into any lower minimum that it reaches with its charge kept, either over less than 0.2 eV or, if that minimum is no hop away, by a way no higher than its lowest hop. The film wasn't annealed about it. Only the neutral molecule was searched, whole or split into two hydroxyls. For those, each H in turn was also tried on every O within 6 Å of the chosen one, so they needn't be neighbours. The first starts lay within about 3.5 Å of the chosen O, and were followed wherever they relaxed to. No dispersion correction was added, which would lower a molecule's energy in the film. Its turning and rattling are treated as harmonic vibrations, which is crude in a wide void. A formation energy counts from the free molecule at rest. A site that has no such form, as one that traps nothing, has no value. At 30 sites of ten such defects in three compositions, r²SCAN's search was repeated with up to twice the starts and other random shakes. Of their 55 forms, 51 kept their energy within 0.05 eV. The other four differed by 0.3 to 0.5 eV (20 to 35% of r²SCAN's mean gap), two each way, so a search can miss a lower form. In cells four times as large, relaxed again in r²SCAN at the lower cutoff and with no new search, 55 formation energies moved by 0.13 eV, and 39 levels by 0.12 (root mean squares; both about 9% of that gap). Those of charged added O, of two holes and of two trapped electrons moved by up to 0.5. At the same structures, 16 r²SCAN levels differed in VASP by 0.04 eV, and 47 formation energies by 0.08 (root mean squares; 3 and 6% of that gap). No energy or level of this defect in an amorphous film was compared with a measurement, so those and their trends with composition are unchecked. In crystals, the enthalpies of making Zn(OH)₂, GaOOH and In(OH)₃ from their metals' oxides and water vapour were compared with measured ones, at 298 K and with r²SCAN's harmonic modes. HSE06's were 20% off (0.14 eV for each H₂O; a root mean square), within our bar of 0.2 eV, DD-PBE0's 19%, HISS's 18% and r²SCAN's 6%. HSE06's changes between metals were off by 97% of the measured changes (0.2 eV), which misses our bar of 50%, mostly as it binds GaOOH's water too weakly. The other hybrids' were about as far off, and r²SCAN's by 25%."], "members": [{"member": "cell 1, site 118", "r²SCAN": -0.81, "HSE06": -0.49, "DD-PBE0": -0.52, "HISS": -0.59, "HSE06, relaxed": -0.5}, {"member": "cell 2, site 118", "r²SCAN": -1.37, "HSE06": -1.16, "DD-PBE0": -1.2, "HISS": -1.5, "HSE06, relaxed": -1.16}, {"member": "cell 3, site 156", "r²SCAN": -0.94, "HSE06": -0.57, "DD-PBE0": -0.59, "HISS": -0.59, "HSE06, relaxed": -0.57}, {"member": "cell 4, site 116", "r²SCAN": -0.47, "HSE06": -0.3, "DD-PBE0": -0.34, "HISS": -0.6, "HSE06, relaxed": -0.27}, {"member": "cell 5, site 91", "r²SCAN": -1.0, "HSE06": -0.8, "DD-PBE0": -0.85, "HISS": -1.11, "HSE06, relaxed": -0.79}, {"member": "cell 6, site 149", "r²SCAN": -1.51, "HSE06": -1.14, "DD-PBE0": -1.16, "HISS": -1.19, "HSE06, relaxed": -1.16}, {"member": "cell 7, site 152", "note": "Its defect led to a lower form of the cell.", "r²SCAN": -1.13, "HSE06": -0.81, "DD-PBE0": -0.84, "HISS": -0.91, "HSE06, relaxed": -0.8}], "agreement": {"margin": 0.05, "all methods": {"on_each_member's_sign": {"agree": 7, "disagree": 0}, "on_each_pair's_order": {"agree": 16, "disagree": 2, "too_close_to_tell": 3}}, "HSE06 against r²SCAN": {"on_each_member's_sign": {"agree": 7, "disagree": 0}, "on_each_pair's_order": {"agree": 19, "disagree": 0, "too_close_to_tell": 2}, "mean_difference": 0.28, "mean_absolute_difference_as_percent_of_the_mean_size": 27.1, "mean_absolute_difference_in_changes_between_members_as_percent_of_their_mean_size": 23.7}, "DD-PBE0 against r²SCAN": {"on_each_member's_sign": {"agree": 7, "disagree": 0}, "on_each_pair's_order": {"agree": 19, "disagree": 0, "too_close_to_tell": 2}, "mean_difference": 0.247, "mean_absolute_difference_as_percent_of_the_mean_size": 23.9, "mean_absolute_difference_in_changes_between_members_as_percent_of_their_mean_size": 26.6}, "HISS against r²SCAN": {"on_each_member's_sign": {"agree": 7, "disagree": 0}, "on_each_pair's_order": {"agree": 16, "disagree": 2, "too_close_to_tell": 3}, "mean_difference": 0.106, "mean_absolute_difference_as_percent_of_the_mean_size": 20.5, "mean_absolute_difference_in_changes_between_members_as_percent_of_their_mean_size": 60.3}, "HSE06, relaxed against r²SCAN": {"on_each_member's_sign": {"agree": 7, "disagree": 0}, "on_each_pair's_order": {"agree": 19, "disagree": 0, "too_close_to_tell": 2}, "mean_difference": 0.283, "mean_absolute_difference_as_percent_of_the_mean_size": 27.4, "mean_absolute_difference_in_changes_between_members_as_percent_of_their_mean_size": 20.5}}}, {"quantity": "the formation energy at charge 0, as a whole molecule, in eV", "methods_and_checks": ["Plane-wave PAW DFT in our DFT code, in periodic amorphous cells of about 72 metal atoms that a learned potential quenched and r²SCAN relaxed. r²SCAN found the structures, and the hybrids are single points there. DD-PBE0 has 1/ε∞ of exact exchange, and HISS is a double range-separated hybrid. Each site is an O that was chosen beside its cell's widest void. \"HSE06, relaxed\" is no single point, but has each structure converged again in HSE06. At each charge DFT relaxed starting structures about the site. Where a first round of those gave a form of the wanted sort, with an even number of electrons, a learned potential proposed more. The lowest form of that sort was taken, which needn't be the lowest in the cell. Where hops were searched, it then settled, step by step, into any lower minimum that it reaches with its charge kept, either over less than 0.2 eV or, if that minimum is no hop away, by a way no higher than its lowest hop. The film wasn't annealed about it. Only the neutral molecule was searched, whole or split into two hydroxyls. For those, each H in turn was also tried on every O within 6 Å of the chosen one, so they needn't be neighbours. The first starts lay within about 3.5 Å of the chosen O, and were followed wherever they relaxed to. No dispersion correction was added, which would lower a molecule's energy in the film. Its turning and rattling are treated as harmonic vibrations, which is crude in a wide void. A formation energy counts from the free molecule at rest. A site that has no such form, as one that traps nothing, has no value. At 30 sites of ten such defects in three compositions, r²SCAN's search was repeated with up to twice the starts and other random shakes. Of their 55 forms, 51 kept their energy within 0.05 eV. The other four differed by 0.3 to 0.5 eV (20 to 35% of r²SCAN's mean gap), two each way, so a search can miss a lower form. In cells four times as large, relaxed again in r²SCAN at the lower cutoff and with no new search, 55 formation energies moved by 0.13 eV, and 39 levels by 0.12 (root mean squares; both about 9% of that gap). Those of charged added O, of two holes and of two trapped electrons moved by up to 0.5. At the same structures, 16 r²SCAN levels differed in VASP by 0.04 eV, and 47 formation energies by 0.08 (root mean squares; 3 and 6% of that gap). No energy or level of this defect in an amorphous film was compared with a measurement, so those and their trends with composition are unchecked. In crystals, the enthalpies of making Zn(OH)₂, GaOOH and In(OH)₃ from their metals' oxides and water vapour were compared with measured ones, at 298 K and with r²SCAN's harmonic modes. HSE06's were 20% off (0.14 eV for each H₂O; a root mean square), within our bar of 0.2 eV, DD-PBE0's 19%, HISS's 18% and r²SCAN's 6%. HSE06's changes between metals were off by 97% of the measured changes (0.2 eV), which misses our bar of 50%, mostly as it binds GaOOH's water too weakly. The other hybrids' were about as far off, and r²SCAN's by 25%."], "members": [{"member": "cell 1, site 118", "r²SCAN": -0.55, "HSE06": -0.3, "DD-PBE0": -0.32, "HISS": -0.4, "HSE06, relaxed": -0.3}, {"member": "cell 2, site 118", "r²SCAN": -0.75, "HSE06": -0.44, "DD-PBE0": -0.46, "HISS": -0.54, "HSE06, relaxed": -0.44}, {"member": "cell 3, site 156", "r²SCAN": -0.83, "HSE06": -0.5, "DD-PBE0": -0.52, "HISS": -0.58, "HSE06, relaxed": -0.5}, {"member": "cell 4, site 116", "r²SCAN": -0.51, "HSE06": -0.28, "DD-PBE0": -0.32, "HISS": -0.5, "HSE06, relaxed": -0.26}, {"member": "cell 5, site 91", "r²SCAN": -0.73, "HSE06": -0.47, "DD-PBE0": -0.51, "HISS": -0.69, "HSE06, relaxed": -0.48}, {"member": "cell 6, site 149", "r²SCAN": -1.28, "HSE06": -1.02, "DD-PBE0": -1.04, "HISS": -1.13, "HSE06, relaxed": -1.03}, {"member": "cell 7, site 152", "note": "Its defect led to a lower form of the cell.", "r²SCAN": -0.66, "HSE06": -0.36, "DD-PBE0": -0.39, "HISS": -0.52, "HSE06, relaxed": -0.36}], "agreement": {"margin": 0.05, "all methods": {"on_each_member's_sign": {"agree": 7, "disagree": 0}, "on_each_pair's_order": {"agree": 14, "disagree": 1, "too_close_to_tell": 6}}, "HSE06 against r²SCAN": {"on_each_member's_sign": {"agree": 7, "disagree": 0}, "on_each_pair's_order": {"agree": 18, "disagree": 0, "too_close_to_tell": 3}, "mean_difference": 0.277, "mean_absolute_difference_as_percent_of_the_mean_size": 36.5, "mean_absolute_difference_in_changes_between_members_as_percent_of_their_mean_size": 15.5}, "DD-PBE0 against r²SCAN": {"on_each_member's_sign": {"agree": 7, "disagree": 0}, "on_each_pair's_order": {"agree": 18, "disagree": 0, "too_close_to_tell": 3}, "mean_difference": 0.25, "mean_absolute_difference_as_percent_of_the_mean_size": 33.0, "mean_absolute_difference_in_changes_between_members_as_percent_of_their_mean_size": 18.2}, "HISS against r²SCAN": {"on_each_member's_sign": {"agree": 7, "disagree": 0}, "on_each_pair's_order": {"agree": 14, "disagree": 1, "too_close_to_tell": 6}, "mean_difference": 0.136, "mean_absolute_difference_as_percent_of_the_mean_size": 17.9, "mean_absolute_difference_in_changes_between_members_as_percent_of_their_mean_size": 36.1}, "HSE06, relaxed against r²SCAN": {"on_each_member's_sign": {"agree": 7, "disagree": 0}, "on_each_pair's_order": {"agree": 18, "disagree": 0, "too_close_to_tell": 3}, "mean_difference": 0.277, "mean_absolute_difference_as_percent_of_the_mean_size": 36.5, "mean_absolute_difference_in_changes_between_members_as_percent_of_their_mean_size": 13.9}}}, {"quantity": "the energy of the lowest two hydroxyls over the lowest whole molecule's, in eV", "methods_and_checks": ["Plane-wave PAW DFT in our DFT code, in periodic amorphous cells of about 72 metal atoms that a learned potential quenched and r²SCAN relaxed. r²SCAN found the structures, and the hybrids are single points there. DD-PBE0 has 1/ε∞ of exact exchange, and HISS is a double range-separated hybrid. Each site is an O that was chosen beside its cell's widest void. \"HSE06, relaxed\" is no single point, but has each structure converged again in HSE06. At each charge DFT relaxed starting structures about the site. Where a first round of those gave a form of the wanted sort, with an even number of electrons, a learned potential proposed more. The lowest form of that sort was taken, which needn't be the lowest in the cell. Where hops were searched, it then settled, step by step, into any lower minimum that it reaches with its charge kept, either over less than 0.2 eV or, if that minimum is no hop away, by a way no higher than its lowest hop. The film wasn't annealed about it. Only the neutral molecule was searched, whole or split into two hydroxyls. For those, each H in turn was also tried on every O within 6 Å of the chosen one, so they needn't be neighbours. The first starts lay within about 3.5 Å of the chosen O, and were followed wherever they relaxed to. No dispersion correction was added, which would lower a molecule's energy in the film. Its turning and rattling are treated as harmonic vibrations, which is crude in a wide void. A formation energy counts from the free molecule at rest. A site that has no such form, as one that traps nothing, has no value. At 30 sites of ten such defects in three compositions, r²SCAN's search was repeated with up to twice the starts and other random shakes. Of their 55 forms, 51 kept their energy within 0.05 eV. The other four differed by 0.3 to 0.5 eV (20 to 35% of r²SCAN's mean gap), two each way, so a search can miss a lower form. In cells four times as large, relaxed again in r²SCAN at the lower cutoff and with no new search, 55 formation energies moved by 0.13 eV, and 39 levels by 0.12 (root mean squares; both about 9% of that gap). Those of charged added O, of two holes and of two trapped electrons moved by up to 0.5. At the same structures, 16 r²SCAN levels differed in VASP by 0.04 eV, and 47 formation energies by 0.08 (root mean squares; 3 and 6% of that gap). No energy or level of this defect in an amorphous film was compared with a measurement, so those and their trends with composition are unchecked. In crystals, the enthalpies of making Zn(OH)₂, GaOOH and In(OH)₃ from their metals' oxides and water vapour were compared with measured ones, at 298 K and with r²SCAN's harmonic modes. HSE06's were 20% off (0.14 eV for each H₂O; a root mean square), within our bar of 0.2 eV, DD-PBE0's 19%, HISS's 18% and r²SCAN's 6%. HSE06's changes between metals were off by 97% of the measured changes (0.2 eV), which misses our bar of 50%, mostly as it binds GaOOH's water too weakly. The other hybrids' were about as far off, and r²SCAN's by 25%."], "members": [{"member": "cell 1, site 118", "r²SCAN": -0.26, "HSE06": -0.19, "DD-PBE0": -0.2, "HISS": -0.2, "HSE06, relaxed": -0.2}, {"member": "cell 2, site 118", "r²SCAN": -0.62, "HSE06": -0.72, "DD-PBE0": -0.74, "HISS": -0.96, "HSE06, relaxed": -0.71}, {"member": "cell 3, site 156", "r²SCAN": -0.11, "HSE06": -0.07, "DD-PBE0": -0.07, "HISS": 0.0, "HSE06, relaxed": -0.06}, {"member": "cell 4, site 116", "r²SCAN": 0.03, "HSE06": -0.02, "DD-PBE0": -0.02, "HISS": -0.1, "HSE06, relaxed": -0.01}, {"member": "cell 5, site 91", "r²SCAN": -0.28, "HSE06": -0.33, "DD-PBE0": -0.34, "HISS": -0.42, "HSE06, relaxed": -0.31}, {"member": "cell 6, site 149", "r²SCAN": -0.23, "HSE06": -0.12, "DD-PBE0": -0.12, "HISS": -0.06, "HSE06, relaxed": -0.14}, {"member": "cell 7, site 152", "note": "Its defect led to a lower form of the cell.", "r²SCAN": -0.47, "HSE06": -0.45, "DD-PBE0": -0.46, "HISS": -0.38, "HSE06, relaxed": -0.44}], "agreement": {"margin": 0.05, "all methods": {"on_each_member's_sign": {"agree": 5, "disagree": 0, "too_close_to_tell": 2}, "on_each_pair's_order": {"agree": 14, "disagree": 1, "too_close_to_tell": 6}}, "HSE06 against r²SCAN": {"on_each_member's_sign": {"agree": 6, "disagree": 0, "too_close_to_tell": 1}, "on_each_pair's_order": {"agree": 16, "disagree": 0, "too_close_to_tell": 5}, "mean_difference": 0.00571, "mean_absolute_difference_as_percent_of_the_mean_size": 22.0, "mean_absolute_difference_in_changes_between_members_as_percent_of_their_mean_size": 35.3}, "DD-PBE0 against r²SCAN": {"on_each_member's_sign": {"agree": 6, "disagree": 0, "too_close_to_tell": 1}, "on_each_pair's_order": {"agree": 16, "disagree": 0, "too_close_to_tell": 5}, "mean_difference": -0.00143, "mean_absolute_difference_as_percent_of_the_mean_size": 22.5, "mean_absolute_difference_in_changes_between_members_as_percent_of_their_mean_size": 37.5}, "HISS against r²SCAN": {"on_each_member's_sign": {"agree": 5, "disagree": 0, "too_close_to_tell": 2}, "on_each_pair's_order": {"agree": 15, "disagree": 1, "too_close_to_tell": 5}, "mean_difference": -0.0257, "mean_absolute_difference_as_percent_of_the_mean_size": 52.0, "mean_absolute_difference_in_changes_between_members_as_percent_of_their_mean_size": 82.7}, "HSE06, relaxed against r²SCAN": {"on_each_member's_sign": {"agree": 6, "disagree": 0, "too_close_to_tell": 1}, "on_each_pair's_order": {"agree": 17, "disagree": 0, "too_close_to_tell": 4}, "mean_difference": 0.01, "mean_absolute_difference_as_percent_of_the_mean_size": 19.5, "mean_absolute_difference_in_changes_between_members_as_percent_of_their_mean_size": 30.1}}}]}